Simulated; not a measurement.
{"formula": "C18H15ClN2O2S", "space_group": "P-1", "property": "spin–orbit splittings at the band edges", "method": {"name": "r²SCAN with spin–orbit coupling", "program": "dft", "known_error": "In our tests on 11 semiconductors with no atom heavier than tellurium, r²SCAN's split-off energies were typically 5% under the measured ones (in Carrier and Wei, arXiv:cond-mat/0403409), while its gaps are usually too narrow, and its spin splittings have had only one test against measurement (Sakano et al., arXiv:1205.3005)."}, "notes": ["The bands, and so the gap, were made self-consistent with spin–orbit coupling, with no atom moved.", "The crystal has an inversion, which with time reversal keeps every level twofold, so no band's spins are split.", "Coordinates of k are in the reciprocal axes of the conventional cell.", "The remaining notes are on the crystal's structure and ground state.", "In a crystal of molecules, the gap in r²SCAN+rVV10 was typically 35 to 45% narrower than by G₀W₀ in our tests."], "structure": {"cell": {"a": 7.88, "b": 10.061, "c": 10.409, "alpha": 86, "beta": 83.6, "gamma": 81.45}, "sites": [["C", "2i", 0.0052, 0.2368, 0.3985], ["C", "2i", 0.0201, 0.2034, 0.2697], ["C", "2i", 0.0287, 0.5968, 0.3593], ["C", "2i", 0.0617, 0.5407, 0.24], ["C", "2i", 0.1009, 0.1057, 0.5947], ["C", "2i", 0.1152, 0.7512, 0.8035], ["C", "2i", 0.143, 0.1808, 0.4804], ["C", "2i", 0.1436, 0.6771, 0.5537], ["C", "2i", 0.166, 0.6208, 0.4244], ["C", "2i", 0.224, 0.0641, 0.6794], ["C", "2i", 0.2314, 0.5061, 0.1872], ["C", "2i", 0.2629, 0.6747, 0.7474], ["C", "2i", 0.2742, 0.4361, 0.0633], ["C", "2i", 0.312, 0.207, 0.448], ["C", "2i", 0.3321, 0.5828, 0.3632], ["C", "2i", 0.3897, 0.097, 0.6488], ["C", "2i", 0.4361, 0.1657, 0.5329], ["C", "2i", 0.4644, 0.1778, 0.8817], ["H", "2i", 0.0299, 0.9156, 0.3814], ["H", "2i", 0.0439, 0.4797, 0.8104], ["H", "2i", 0.1032, 0.3821, 0.5979], ["H", "2i", 0.134, 0.1394, 0.2298], ["H", "2i", 0.1582, 0.4224, 0.0205], ["H", "2i", 0.1919, 0.008, 0.7694], ["H", "2i", 0.3458, 0.2633, 0.3586], ["H", "2i", 0.3476, 0.3368, 0.0821], ["H", "2i", 0.3549, 0.4913, 0.993], ["H", "2i", 0.3739, 0.6404, 0.8004], ["H", "2i", 0.3326, 0.166, 0.9195], ["H", "2i", 0.4438, 0.5963, 0.4105], ["H", "2i", 0.4515, 0.8439, 0.0408], ["H", "2i", 0.433, 0.813, 0.4902], ["H", "2i", 0.4727, 0.278, 0.8363], ["O", "2i", 0.2931, 0.9178, 0.2929], ["O", "2i", 0.4801, 0.075, 0.1752], ["N", "2i", 0.2737, 0.637, 0.6268], ["N", "2i", 0.3648, 0.5279, 0.2487], ["S", "2i", 0.4617, 0.9426, 0.2347], ["Cl", "2i", 0.1029, 0.7913, 0.9643]], "relaxed_in": "r²SCAN+rVV10", "starting_structure": "a measured one from the Crystallography Open Database"}, "values": {"r²SCAN_gap_without_the_coupling_eV": 3.12, "r²SCAN_gap_with_the_coupling_eV": 3.12, "valence_top_at": "near k = (0.13, −0.42, 0.04)", "conduction_bottom_at": "zone-boundary point k = (0, 0, 0.5)", "valence_spin_splitting_meV": 0, "valence_spin_splitting_coefficient_α_eV_Å": 0, "conduction_spin_splitting_meV": 0, "conduction_spin_splitting_coefficient_α_eV_Å": 0}, "ground_state": {"method": "r²SCAN+rVV10", "program": "dft", "energy_above_hull_meV_per_atom": 258, "magnetic_order": "none"}, "notes_on_the_results": {"notes": ["Without the coupling, neither edge is a threefold level that lies clear of the other bands, so no split-off energy is given.", "The remaining notes are on the crystal's structure and ground state.", "Its volume ends 6% smaller than in the measured structure from which it began. The calculation leaves out thermal and zero-point expansion."]}, "run_times": {"this_property": ["r²SCAN single point, 2 runs (78 atoms): 9 s (12 k-points) and 62 s (60 k-points) on 16 vCPUs (Intel Xeon).", "r²SCAN single point with band energies, 2 runs (78 atoms, 12 k-points): 1.7 min (bands at 67 k-points) and 1.9 min (bands at 83 k-points) on 16 vCPUs (Intel Xeon).", "r²SCAN+SOC single point with band energies (78 atoms, 12 k-points, with a search for the band edges over many further k-points): 58 s on 16 vCPUs (Intel Xeon).", "Together these used 92 vCPU-minutes."]}}